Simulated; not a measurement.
{"formula": "CuAlSeS", "space_group": "I2_12_12_1", "property": "Bader charges", "method": {"name": "r²SCAN, with Bader's analysis of the density", "program": "our DFT code", "known_error": "In our tests on over 100 crystals, our DFT code's and VASP's mean charges of an element differed by 0.01 e in the median, and by about 0.3 e at most, in perchlorates, where our DFT code's match a calculation with all the electrons."}, "notes": ["A Bader charge is not an oxidation state: in a salt it's usually smaller, and in an alloy it also counts how the atoms share the space.", "Our own script averages the atoms' charges, and gives any maximum of the density on a bond between two like atoms of a non-metal or metalloid to those atoms.", "The remaining notes are on the crystal's structure and ground state.", "r²SCAN puts Cu's and Ag's filled d levels too high, so such a compound's gap is typically 0.6 to 1.1 eV too narrow, and can close."], "structure": {"cell": {"a": 5.446, "b": 5.435, "c": 10.767}, "sites": [["Cu", "4c", 0, 0.25, 0.1395], ["Al", "4c", 0, 0.25, 0.6297], ["Se", "4b", 0.25, 0.4978, 0], ["S", "4a", 0.2614, 0, 0.25]], "relaxed_in": "r²SCAN", "starting_structure": "a calculated one from the Materials Project"}, "values": {"mean_charges_e": {"Cu": 0.48, "Al": 2.28, "Se": -1.33, "S": -1.43}, "mean_basin_volumes_Å3": {"Cu": 14.5, "Al": 5.8, "Se": 31.6, "S": 27.8}}, "ground_state": {"method": "r²SCAN", "program": "our DFT code", "energy_above_hull_meV_per_atom": 9, "magnetic_order": "none"}, "run_times": {"this_property": ["Our DFT code, r²SCAN single point with Bader charges (8 atoms, 245 k-points): 9 s on 4 vCPUs (AMD EPYC)."]}}